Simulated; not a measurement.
{"material": "amorphous Zr₀.₇Al₀.₃O₁.₅₉N₀.₁₈ on GaN", "family": "amorphous insulators on GaN and silicon carbide", "design": {"channel": "GaN", "host": "Zr", "guest": "Al", "share": 0.3, "nitrogen": 0.1}, "what": "one periodic stack of amorphous Zr₀.₇Al₀.₃O₁.₅₉N₀.₁₈ and GaN(0001), with two interfaces", "formula": "Al12Ga120Zr28H18N128O71", "method": "Quenched from the melt with the learned potential PET-MAD, and partly relaxed in r²SCAN with the channel's inner planes held. The barriers use this stack's line-up, HSE06 edges for the channel, and dielectric-dependent PBE0 edges for the vibrating glass. The channel is two mirrored halves, whose backs are capped with hydrogen and face each other across a gap.", "check_against_measurements": {"summary": "Barriers for holes were compared with 18 photoemission values from three groups, mostly of simple oxides on GaN. A change of insulator within one group's values was 0.63 eV off, against 1.03 eV for predicting no change, but among the metal oxides alone it was hardly better than predicting no change. Barriers for electrons failed the same check (1.6 eV off, no better than no change), and oxynitrides, the interface's own dipole and the other properties are unchecked.", "properties": {"barrier for holes": {"bar": "missed, with an error in a change of 0.63 eV, where 0.5 was allowed and predicting no change gives 1.03", "least_change_taken_as_resolved": "0.65 eV"}}, "failed": {"barrier for electrons": "an error in a change of 1.63 eV, against a bar of 0.50 and 1.60 for predicting no change"}}, "known_limit": "Against 12 measured cases on GaN and SiC, ten of this method's conduction edges were within about 0.8 eV, as often high as low. MgO's was about 3 eV too low, and that of an oxide of Al and Ti 1.5 eV too high. So a change in the barrier for electrons between insulators was no better than predicting none.", "caveats": ["By our own rule, a cell is partly crystallised if its cations' strongest Bragg peak is over half a perfect crystal's. Glassy ones have 0.15 to 0.4 of it, and some lie between.", "The hybrid's gaps of these glasses can miss those of real films by about 2 eV either way. Silica's is 9.9 eV against a measured 8.9 (Afanas'ev and Stesmans, 2000), and MgO's barriers on GaN are 2.3 eV for holes and 0.1 for electrons, against a measured 1.2 and 2.8 (Supardan and colleagues, 2019)."], "against_photoemission": "This very pair wasn't compared. In the check's ZrO₂ on GaN, the insulator's conduction edge over the channel's valence edge is 0.32 eV below one group's measured value, and the barrier for holes is 0.75 eV above one group's measured value. Nitrogen moves the valence edge, and this design may miss by another amount.", "quench_ps": 13.8, "partly_crystallised": false, "strongest_bragg_peak_of_the_cations": 0.239, "barriers_ev": {"electrons": 1.607, "holes": 0.351}, "r2scan_gap_at_one_k_point_ev": 1.692, "largest_force_left_ev_angstrom": 0.141, "structure_from_learned_potential": {"lattice_angstrom": [[9.567, 5.524, 0.0], [-9.567, 5.524, 0.0], [0.0, 0.0, 46.553]], "sites_fractional": [["Ga", 0.9932, 0.4949, 0.6038], ["Ga", 0.1623, 0.8333, 0.6015], ["Ga", 0.9992, 0.9997, 0.6003], ["Ga", 0.1579, 0.3284, 0.6017], ["Ga", 0.3293, 0.6671, 0.6033], ["Ga", 0.333, 0.1673, 0.6013], ["Ga", 0.4971, 0.4999, 0.6022], ["Ga", 0.6645, 0.8354, 0.6056], ["Ga", 0.4951, 0.998, 0.6027], ["Ga", 0.663, 0.3313, 0.6006], ["Ga", 0.8309, 0.6657, 0.6011], ["Ga", 0.8242, 0.1636, 0.6014], ["N", 0.1613, 0.6634, 0.5897], ["N", 0.3299, 0.9987, 0.5883], ["N", 0.1658, 0.1669, 0.5877], ["N", 0.3274, 0.498, 0.5901], ["N", 0.4981, 0.8325, 0.5896], ["N", 0.4974, 0.3352, 0.5879], ["N", 0.664, 0.6694, 0.5894], ["N", 0.8298, 0.9976, 0.5895], ["N", 0.659, 0.1634, 0.5879], ["N", 0.8305, 0.4985, 0.5885], ["N", 0.9964, 0.8317, 0.5875], ["N", 0.9936, 0.3303, 0.5883], ["Ga", 0.1659, 0.6657, 0.5474], ["Ga", 0.3333, 0.9999, 0.5467], ["Ga", 0.1669, 0.167, 0.5463], ["Ga", 0.3326, 0.4999, 0.5473], ["Ga", 0.5004, 0.8334, 0.5475], ["Ga", 0.4996, 0.3338, 0.5464], ["Ga", 0.6664, 0.6679, 0.5473], ["Ga", 0.8322, 0.999, 0.5472], ["Ga", 0.6655, 0.166, 0.5464], ["Ga", 0.8336, 0.4999, 0.5467], ["Ga", 0.9998, 0.833, 0.5462], ["Ga", 0.9992, 0.3332, 0.5468], ["N", 0.0, 0.5, 0.5332], ["N", 0.1667, 0.8333, 0.5332], ["N", 0.0, 0.0, 0.5332], ["N", 0.1667, 0.3333, 0.5332], ["N", 0.3333, 0.6667, 0.5332], ["N", 0.3333, 0.1667, 0.5332], ["N", 0.5, 0.5, 0.5332], ["N", 0.6667, 0.8333, 0.5332], ["N", 0.5, 0.0, 0.5332], ["N", 0.6667, 0.3333, 0.5332], ["N", 0.8333, 0.6667, 0.5332], ["N", 0.8333, 0.1667, 0.5332], ["Ga", 0.0, 0.5, 0.4911], ["Ga", 0.1667, 0.8333, 0.4911], ["Ga", 0.0, 0.0, 0.4911], ["Ga", 0.1667, 0.3333, 0.4911], ["Ga", 0.3333, 0.6667, 0.4911], ["Ga", 0.3333, 0.1667, 0.4911], ["Ga", 0.5, 0.5, 0.4911], ["Ga", 0.6667, 0.8333, 0.4911], ["Ga", 0.5, 0.0, 0.4911], ["Ga", 0.6667, 0.3333, 0.4911], ["Ga", 0.8333, 0.6667, 0.4911], ["Ga", 0.8333, 0.1667, 0.4911], ["N", 0.1667, 0.6667, 0.4774], ["N", 0.3333, 1.0, 0.4774], ["N", 0.1667, 0.1667, 0.4774], ["N", 0.3333, 0.5, 0.4774], ["N", 0.5, 0.8333, 0.4774], ["N", 0.5, 0.3333, 0.4774], ["N", 0.6667, 0.6667, 0.4774], ["N", 0.8333, 1.0, 0.4774], ["N", 0.6667, 0.1667, 0.4774], ["N", 0.8333, 0.5, 0.4774], ["N", 0.0, 0.8333, 0.4774], ["N", 1.0, 0.3333, 0.4774], ["Ga", 0.1667, 0.6667, 0.4353], ["Ga", 0.3333, 1.0, 0.4353], ["Ga", 0.1667, 0.1667, 0.4353], ["Ga", 0.3333, 0.5, 0.4353], ["Ga", 0.5, 0.8333, 0.4353], ["Ga", 0.5, 0.3333, 0.4353], ["Ga", 0.6667, 0.6667, 0.4353], ["Ga", 0.8333, 1.0, 0.4353], ["Ga", 0.6667, 0.1667, 0.4353], ["Ga", 0.8333, 0.5, 0.4353], ["Ga", 0.0, 0.8333, 0.4353], ["Ga", 1.0, 0.3333, 0.4353], ["N", 0.0, 0.5, 0.4216], ["N", 0.1667, 0.8333, 0.4216], ["N", 0.0, 0.0, 0.4216], ["N", 0.1667, 0.3333, 0.4216], ["N", 0.3333, 0.6667, 0.4216], ["N", 0.3333, 0.1667, 0.4216], ["N", 0.5, 0.5, 0.4216], ["N", 0.6667, 0.8333, 0.4216], ["N", 0.5, 0.0, 0.4216], ["N", 0.6667, 0.3333, 0.4216], ["N", 0.8333, 0.6667, 0.4216], ["N", 0.8333, 0.1667, 0.4216], ["Ga", 0.0, 0.5, 0.3795], ["Ga", 0.1667, 0.8333, 0.3795], ["Ga", 0.0, 0.0, 0.3795], ["Ga", 0.1667, 0.3333, 0.3795], ["Ga", 0.3333, 0.6667, 0.3795], ["Ga", 0.3333, 0.1667, 0.3795], ["Ga", 0.5, 0.5, 0.3795], ["Ga", 0.6667, 0.8333, 0.3795], ["Ga", 0.5, 0.0, 0.3795], ["Ga", 0.6667, 0.3333, 0.3795], ["Ga", 0.8333, 0.6667, 0.3795], ["Ga", 0.8333, 0.1667, 0.3795], ["N", 0.1667, 0.6667, 0.3658], ["N", 0.3333, 1.0, 0.3658], ["N", 0.1667, 0.1667, 0.3658], ["N", 0.3333, 0.5, 0.3658], ["N", 0.5, 0.8333, 0.3658], ["N", 0.5, 0.3333, 0.3658], ["N", 0.6667, 0.6667, 0.3658], ["N", 0.8333, 1.0, 0.3658], ["N", 0.6667, 0.1667, 0.3658], ["N", 0.8333, 0.5, 0.3658], ["N", 0.0, 0.8333, 0.3658], ["N", 1.0, 0.3333, 0.3658], ["H", 0.3333, 1.0, 0.3439], ["H", 0.1667, 0.1667, 0.3439], ["H", 0.3333, 0.5, 0.3439], ["H", 0.5, 0.8333, 0.3439], ["H", 0.6667, 0.6667, 0.3439], ["H", 0.6667, 0.1667, 0.3439], ["H", 0.8333, 0.5, 0.3439], ["H", 0.0, 0.8333, 0.3439], ["H", 1.0, 0.3333, 0.3439], ["Ga", 0.0163, 0.4978, 0.0005], ["Ga", 0.1725, 0.8262, 0.9964], ["Ga", 0.0139, 0.0006, 0.9979], ["Ga", 0.1654, 0.3509, 0.0002], ["Ga", 0.3475, 0.6726, 0.0022], ["Ga", 0.3407, 0.171, 0.0027], ["Ga", 0.5091, 0.5036, 0.0002], ["Ga", 0.6754, 0.8383, 0.9997], ["Ga", 0.5065, 0.0035, 0.9988], ["Ga", 0.6722, 0.3344, 0.0011], ["Ga", 0.8434, 0.6742, 0.0005], ["Ga", 0.8378, 0.1667, 0.0014], ["N", 0.1774, 0.6682, 0.0147], ["N", 0.3359, 0.9972, 0.0127], ["N", 0.171, 0.1773, 0.0116], ["N", 0.3419, 0.5021, 0.0139], ["N", 0.5116, 0.8419, 0.0142], ["N", 0.5082, 0.3386, 0.0148], ["N", 0.6746, 0.6717, 0.0139], ["N", 0.845, 0.0007, 0.0124], ["N", 0.6709, 0.168, 0.0139], ["N", 0.8448, 0.5033, 0.0115], ["N", 0.0115, 0.8365, 0.0135], ["N", 0.996, 0.3275, 0.0172], ["Ga", 0.1678, 0.6677, 0.056], ["Ga", 0.333, 0.9977, 0.0551], ["Ga", 0.166, 0.168, 0.055], ["Ga", 0.3342, 0.4998, 0.056], ["Ga", 0.5019, 0.8352, 0.056], ["Ga", 0.5012, 0.3345, 0.0564], ["Ga", 0.6677, 0.6677, 0.0558], ["Ga", 0.8354, 0.9999, 0.0552], ["Ga", 0.6669, 0.1664, 0.0559], ["Ga", 0.8355, 0.5006, 0.0552], ["Ga", 0.0023, 0.8343, 0.0554], ["Ga", 0.9994, 0.3326, 0.0575], ["N", 0.0, 0.5, 0.0695], ["N", 0.1667, 0.8333, 0.0695], ["N", 0.0, 0.0, 0.0695], ["N", 0.1667, 0.3333, 0.0695], ["N", 0.3333, 0.6667, 0.0695], ["N", 0.3333, 0.1667, 0.0695], ["N", 0.5, 0.5, 0.0695], ["N", 0.6667, 0.8333, 0.0695], ["N", 0.5, 0.0, 0.0695], ["N", 0.6667, 0.3333, 0.0695], ["N", 0.8333, 0.6667, 0.0695], ["N", 0.8333, 0.1667, 0.0695], ["Ga", 0.0, 0.5, 0.1116], ["Ga", 0.1667, 0.8333, 0.1116], ["Ga", 0.0, 0.0, 0.1116], ["Ga", 0.1667, 0.3333, 0.1116], ["Ga", 0.3333, 0.6667, 0.1116], ["Ga", 0.3333, 0.1667, 0.1116], ["Ga", 0.5, 0.5, 0.1116], ["Ga", 0.6667, 0.8333, 0.1116], ["Ga", 0.5, 0.0, 0.1116], ["Ga", 0.6667, 0.3333, 0.1116], ["Ga", 0.8333, 0.6667, 0.1116], ["Ga", 0.8333, 0.1667, 0.1116], ["N", 0.1667, 0.6667, 0.1253], ["N", 0.3333, 1.0, 0.1253], ["N", 0.1667, 0.1667, 0.1253], ["N", 0.3333, 0.5, 0.1253], ["N", 0.5, 0.8333, 0.1253], ["N", 0.5, 0.3333, 0.1253], ["N", 0.6667, 0.6667, 0.1253], ["N", 0.8333, 1.0, 0.1253], ["N", 0.6667, 0.1667, 0.1253], ["N", 0.8333, 0.5, 0.1253], ["N", 0.0, 0.8333, 0.1253], ["N", 1.0, 0.3333, 0.1253], ["Ga", 0.1667, 0.6667, 0.1674], ["Ga", 0.3333, 1.0, 0.1674], ["Ga", 0.1667, 0.1667, 0.1674], ["Ga", 0.3333, 0.5, 0.1674], ["Ga", 0.5, 0.8333, 0.1674], ["Ga", 0.5, 0.3333, 0.1674], ["Ga", 0.6667, 0.6667, 0.1674], ["Ga", 0.8333, 1.0, 0.1674], ["Ga", 0.6667, 0.1667, 0.1674], ["Ga", 0.8333, 0.5, 0.1674], ["Ga", 0.0, 0.8333, 0.1674], ["Ga", 1.0, 0.3333, 0.1674], ["N", 0.0, 0.5, 0.1811], ["N", 0.1667, 0.8333, 0.1811], ["N", 0.0, 0.0, 0.1811], ["N", 0.1667, 0.3333, 0.1811], ["N", 0.3333, 0.6667, 0.1811], ["N", 0.3333, 0.1667, 0.1811], ["N", 0.5, 0.5, 0.1811], ["N", 0.6667, 0.8333, 0.1811], ["N", 0.5, 0.0, 0.1811], ["N", 0.6667, 0.3333, 0.1811], ["N", 0.8333, 0.6667, 0.1811], ["N", 0.8333, 0.1667, 0.1811], ["Ga", 0.0, 0.5, 0.2232], ["Ga", 0.1667, 0.8333, 0.2232], ["Ga", 0.0, 0.0, 0.2232], ["Ga", 0.1667, 0.3333, 0.2232], ["Ga", 0.3333, 0.6667, 0.2232], ["Ga", 0.3333, 0.1667, 0.2232], ["Ga", 0.5, 0.5, 0.2232], ["Ga", 0.6667, 0.8333, 0.2232], ["Ga", 0.5, 0.0, 0.2232], ["Ga", 0.6667, 0.3333, 0.2232], ["Ga", 0.8333, 0.6667, 0.2232], ["Ga", 0.8333, 0.1667, 0.2232], ["N", 0.1667, 0.6667, 0.2369], ["N", 0.3333, 1.0, 0.2369], ["N", 0.1667, 0.1667, 0.2369], ["N", 0.3333, 0.5, 0.2369], ["N", 0.5, 0.8333, 0.2369], ["N", 0.5, 0.3333, 0.2369], ["N", 0.6667, 0.6667, 0.2369], ["N", 0.8333, 1.0, 0.2369], ["N", 0.6667, 0.1667, 0.2369], ["N", 0.8333, 0.5, 0.2369], ["N", 0.0, 0.8333, 0.2369], ["N", 1.0, 0.3333, 0.2369], ["H", 0.3333, 1.0, 0.2588], ["H", 0.1667, 0.1667, 0.2588], ["H", 0.3333, 0.5, 0.2588], ["H", 0.5, 0.8333, 0.2588], ["H", 0.6667, 0.6667, 0.2588], ["H", 0.6667, 0.1667, 0.2588], ["H", 0.8333, 0.5, 0.2588], ["H", 0.0, 0.8333, 0.2588], ["H", 1.0, 0.3333, 0.2588], ["O", 0.6192, 0.8499, 0.9034], ["Zr", 0.5007, 0.1703, 0.6681], ["Zr", 0.5878, 0.9968, 0.804], ["Zr", 0.6565, 0.8416, 0.8577], ["Zr", 0.6146, 0.1676, 0.7442], ["O", 0.1461, 0.8297, 0.6412], ["O", 0.8362, 0.5764, 0.861], ["O", 0.65, 0.3329, 0.9608], ["O", 0.8562, 0.9214, 0.8618], ["O", 0.0158, 0.489, 0.7979], ["O", 0.3393, 0.6836, 0.6432], ["Zr", 0.1226, 0.5443, 0.7618], ["O", 0.847, 0.1701, 0.961], ["O", 0.8832, 0.132, 0.9072], ["Zr", 0.6147, 0.1802, 0.8667], ["Al", 0.3081, 0.1632, 0.877], ["Zr", 0.3444, 0.5002, 0.8752], ["O", 0.3226, 0.0152, 0.6891], ["O", 0.6328, 0.1346, 0.6966], ["Zr", 0.2647, 0.107, 0.7226], ["O", 0.5391, 0.9479, 0.7562], ["O", 0.6737, 0.8568, 0.9591], ["O", 0.5143, 0.523, 0.642], ["N", 0.146, 0.7677, 0.9567], ["N", 0.371, 0.5656, 0.7044], ["Al", 0.9997, 0.5227, 0.6776], ["O", 0.9011, 0.1255, 0.6849], ["O", 0.3861, 0.6896, 0.9624], ["O", 0.5995, 0.097, 0.9072], ["O", 0.1959, 0.1972, 0.6905], ["O", 0.2881, 0.2963, 0.7412], ["Zr", 0.3118, 0.9074, 0.7669], ["O", 0.1379, 0.9237, 0.7418], ["Zr", 0.4819, 0.6163, 0.811], ["N", 0.56, 0.6188, 0.853], ["N", 0.6667, 0.1983, 0.7874], ["O", 0.0301, 0.9946, 0.6397], ["O", 0.634, 0.5971, 0.9086], ["O", 0.2556, 0.47, 0.7887], ["O", 0.8028, 0.1587, 0.6405], ["Zr", 0.5378, 0.6828, 0.9349], ["O", 0.5436, 0.5332, 0.9608], ["Zr", 0.7056, 0.0095, 0.6774], ["Al", 0.0119, 0.903, 0.8717], ["Al", 0.7986, 0.785, 0.7086], ["N", 0.4132, 0.109, 0.7482], ["O", 0.3872, 0.9293, 0.8052], ["O", 0.0596, 0.9808, 0.9583], ["O", 0.0721, 0.5688, 0.8496], ["Zr", 0.6281, 0.4879, 0.8695], ["O", 0.0058, 0.8337, 0.9053], ["O", 0.6395, 0.3292, 0.6399], ["Zr", 0.7127, 0.5137, 0.9374], ["Zr", 0.9853, 0.1514, 0.8653], ["O", 0.4835, 0.4235, 0.7931], ["O", 0.3993, 0.3528, 0.8745], ["O", 0.9877, 0.5897, 0.7401], ["Zr", 0.6472, 0.3781, 0.7957], ["O", 0.6139, 0.3422, 0.9032], ["O", 0.6222, 0.3446, 0.8392], ["O", 0.0396, 0.8289, 0.841], ["O", 0.3189, 0.5786, 0.8377], ["Zr", 0.02, 0.2943, 0.9353], ["Zr", 0.3019, 0.829, 0.6694], ["Al", 0.9638, 0.2701, 0.6591], ["Zr", 0.112, 0.4229, 0.8255], ["O", 0.8064, 0.5657, 0.7989], ["O", 0.5288, 0.3364, 0.6896], ["O", 0.9716, 0.4504, 0.6421], ["O", 0.1156, 0.2766, 0.6408], ["O", 0.8468, 0.6956, 0.9604], ["O", 0.356, 0.173, 0.9637], ["O", 0.8878, 0.5457, 0.9214], ["Zr", 0.5046, 0.1728, 0.9347], ["O", 0.836, 0.5043, 0.6909], ["O", 0.953, 0.8526, 0.6899], ["O", 0.1019, 0.7609, 0.7835], ["O", 0.6597, 0.6462, 0.689], ["O", 0.8353, 0.6976, 0.7375], ["O", 0.1423, 0.3632, 0.868], ["Zr", 0.2003, 0.6251, 0.942], ["O", 0.8465, 0.6726, 0.6409], ["O", 0.3279, 0.1762, 0.6409], ["N", 0.1255, 0.0945, 0.8698], ["N", 0.6081, 0.8211, 0.8122], ["Al", 0.3675, 0.4273, 0.767], ["O", 0.1365, 0.6845, 0.6871], ["Zr", 0.4909, 0.7563, 0.7331], ["O", 0.0771, 0.4723, 0.9122], ["Al", 0.0064, 0.7544, 0.752], ["O", 0.6865, 0.3835, 0.7465], ["O", 0.8342, 0.3031, 0.8699], ["O", 0.358, 0.6095, 0.9106], ["Al", 0.0122, 0.8068, 0.9416], ["O", 0.6532, 0.8463, 0.6461], ["Al", 0.1674, 0.1553, 0.6541], ["Zr", 0.6703, 0.4981, 0.6661], ["O", 0.2965, 0.7291, 0.7487], ["O", 0.1711, 0.2559, 0.9362], ["O", 0.5382, 0.0321, 0.9587], ["Al", 0.8144, 0.5259, 0.7283], ["O", 0.0491, 0.3981, 0.6866], ["O", 0.4848, 0.615, 0.7609], ["O", 0.4752, 0.9997, 0.6424], ["O", 0.989, 0.2196, 0.825], ["Al", 0.2084, 0.1224, 0.9413], ["Zr", 0.7008, 0.0209, 0.9313], ["Zr", 0.4859, 0.6604, 0.6685], ["O", 0.6375, 0.023, 0.8483], ["Al", 0.9917, 0.8298, 0.6555], ["O", 0.4742, 0.8355, 0.6905], ["Zr", 0.9387, 0.4919, 0.8836], ["Zr", 0.9839, 0.6552, 0.8229], ["N", 0.1078, 0.451, 0.9687], ["Zr", 0.1987, 0.3748, 0.7086], ["O", 0.0871, 0.3806, 0.7413], ["O", 0.4169, 0.1087, 0.8619], ["O", 0.7, 0.871, 0.7146], ["O", 0.3156, 0.1164, 0.9136]]}, "structure_after_r2scan": {"lattice_angstrom": [[9.567, 5.524, 0.0], [-9.567, 5.524, 0.0], [0.0, 0.0, 46.553]], "sites_fractional": [["Ga", 0.9911, 0.4936, 0.6041], ["Ga", 0.16, 0.832, 0.602], ["Ga", 0.9968, 0.9982, 0.6006], ["Ga", 0.1556, 0.3274, 0.602], ["Ga", 0.3274, 0.6662, 0.6035], ["Ga", 0.3307, 0.1663, 0.6016], ["Ga", 0.4949, 0.4986, 0.6025], ["Ga", 0.6621, 0.8341, 0.6059], ["Ga", 0.4931, 0.9969, 0.6031], ["Ga", 0.6608, 0.33, 0.601], ["Ga", 0.8288, 0.6644, 0.6014], ["Ga", 0.8221, 0.1624, 0.6018], ["N", 0.1593, 0.6625, 0.5899], ["N", 0.3277, 0.9976, 0.5886], ["N", 0.1634, 0.1659, 0.588], ["N", 0.3254, 0.4969, 0.5903], ["N", 0.4964, 0.8317, 0.5897], ["N", 0.4953, 0.334, 0.5881], ["N", 0.6621, 0.6683, 0.5896], ["N", 0.8278, 0.9967, 0.5896], ["N", 0.6572, 0.1623, 0.5881], ["N", 0.8285, 0.4974, 0.5887], ["N", 0.9944, 0.8306, 0.5877], ["N", 0.9916, 0.3291, 0.5885], ["Ga", 0.1656, 0.6657, 0.5475], ["Ga", 0.3331, 0.9997, 0.5469], ["Ga", 0.1667, 0.1669, 0.5465], ["Ga", 0.3323, 0.4997, 0.5475], ["Ga", 0.5002, 0.8334, 0.5476], ["Ga", 0.4995, 0.3337, 0.5466], ["Ga", 0.6663, 0.6678, 0.5475], ["Ga", 0.8319, 0.9989, 0.5473], ["Ga", 0.6652, 0.1658, 0.5466], ["Ga", 0.8334, 0.4998, 0.5469], ["Ga", 0.9996, 0.8329, 0.5463], ["Ga", 0.999, 0.3331, 0.5469], ["N", 0.0, 0.5, 0.5332], ["N", 0.1667, 0.8333, 0.5332], ["N", 0.0, 0.0, 0.5332], ["N", 0.1667, 0.3333, 0.5332], ["N", 0.3333, 0.6667, 0.5332], ["N", 0.3333, 0.1667, 0.5332], ["N", 0.5, 0.5, 0.5332], ["N", 0.6667, 0.8333, 0.5332], ["N", 0.5, 0.0, 0.5332], ["N", 0.6667, 0.3333, 0.5332], ["N", 0.8333, 0.6667, 0.5332], ["N", 0.8333, 0.1667, 0.5332], ["Ga", 0.0, 0.5, 0.4911], ["Ga", 0.1667, 0.8333, 0.4911], ["Ga", 0.0, 0.0, 0.4911], ["Ga", 0.1667, 0.3333, 0.4911], ["Ga", 0.3333, 0.6667, 0.4911], ["Ga", 0.3333, 0.1667, 0.4911], ["Ga", 0.5, 0.5, 0.4911], ["Ga", 0.6667, 0.8333, 0.4911], ["Ga", 0.5, 0.0, 0.4911], ["Ga", 0.6667, 0.3333, 0.4911], ["Ga", 0.8333, 0.6667, 0.4911], ["Ga", 0.8333, 0.1667, 0.4911], ["N", 0.1667, 0.6667, 0.4774], ["N", 0.3333, 1.0, 0.4774], ["N", 0.1667, 0.1667, 0.4774], ["N", 0.3333, 0.5, 0.4774], ["N", 0.5, 0.8333, 0.4774], ["N", 0.5, 0.3333, 0.4774], ["N", 0.6667, 0.6667, 0.4774], ["N", 0.8333, 1.0, 0.4774], ["N", 0.6667, 0.1667, 0.4774], ["N", 0.8333, 0.5, 0.4774], ["N", 0.0, 0.8333, 0.4774], ["N", 1.0, 0.3333, 0.4774], ["Ga", 0.1667, 0.6667, 0.4353], ["Ga", 0.3333, 1.0, 0.4353], ["Ga", 0.1667, 0.1667, 0.4353], ["Ga", 0.3333, 0.5, 0.4353], ["Ga", 0.5, 0.8333, 0.4353], ["Ga", 0.5, 0.3333, 0.4353], ["Ga", 0.6667, 0.6667, 0.4353], ["Ga", 0.8333, 1.0, 0.4353], ["Ga", 0.6667, 0.1667, 0.4353], ["Ga", 0.8333, 0.5, 0.4353], ["Ga", 0.0, 0.8333, 0.4353], ["Ga", 1.0, 0.3333, 0.4353], ["N", 0.0, 0.5, 0.4216], ["N", 0.1667, 0.8333, 0.4216], ["N", 0.0, 0.0, 0.4216], ["N", 0.1667, 0.3333, 0.4216], ["N", 0.3333, 0.6667, 0.4216], ["N", 0.3333, 0.1667, 0.4216], ["N", 0.5, 0.5, 0.4216], ["N", 0.6667, 0.8333, 0.4216], ["N", 0.5, 0.0, 0.4216], ["N", 0.6667, 0.3333, 0.4216], ["N", 0.8333, 0.6667, 0.4216], ["N", 0.8333, 0.1667, 0.4216], ["Ga", 0.0, 0.5, 0.3795], ["Ga", 0.1667, 0.8333, 0.3795], ["Ga", 0.0, 0.0, 0.3795], ["Ga", 0.1667, 0.3333, 0.3795], ["Ga", 0.3333, 0.6667, 0.3795], ["Ga", 0.3333, 0.1667, 0.3795], ["Ga", 0.5, 0.5, 0.3795], ["Ga", 0.6667, 0.8333, 0.3795], ["Ga", 0.5, 0.0, 0.3795], ["Ga", 0.6667, 0.3333, 0.3795], ["Ga", 0.8333, 0.6667, 0.3795], ["Ga", 0.8333, 0.1667, 0.3795], ["N", 0.1667, 0.6667, 0.3658], ["N", 0.3333, 1.0, 0.3658], ["N", 0.1667, 0.1667, 0.3658], ["N", 0.3333, 0.5, 0.3658], ["N", 0.5, 0.8333, 0.3658], ["N", 0.5, 0.3333, 0.3658], ["N", 0.6667, 0.6667, 0.3658], ["N", 0.8333, 1.0, 0.3658], ["N", 0.6667, 0.1667, 0.3658], ["N", 0.8333, 0.5, 0.3658], ["N", 0.0, 0.8333, 0.3658], ["N", 1.0, 0.3333, 0.3658], ["H", 0.3333, 1.0, 0.3439], ["H", 0.1667, 0.1667, 0.3439], ["H", 0.3333, 0.5, 0.3439], ["H", 0.5, 0.8333, 0.3439], ["H", 0.6667, 0.6667, 0.3439], ["H", 0.6667, 0.1667, 0.3439], ["H", 0.8333, 0.5, 0.3439], ["H", 0.0, 0.8333, 0.3439], ["H", 1.0, 0.3333, 0.3439], ["Ga", 0.0145, 0.4973, 0.0003], ["Ga", 0.1706, 0.8258, 0.9966], ["Ga", 0.0127, 0.0003, 0.9982], ["Ga", 0.1644, 0.3513, 0.9995], ["Ga", 0.3457, 0.6728, 0.002], ["Ga", 0.3396, 0.1708, 0.0028], ["Ga", 0.5078, 0.5038, 0.0001], ["Ga", 0.6737, 0.8381, 0.9994], ["Ga", 0.5052, 0.004, 0.9987], ["Ga", 0.6707, 0.3344, 0.0008], ["Ga", 0.8415, 0.674, 0.0006], ["Ga", 0.8366, 0.1668, 0.0013], ["N", 0.1759, 0.6675, 0.0148], ["N", 0.3351, 0.9973, 0.0129], ["N", 0.1701, 0.1771, 0.0118], ["N", 0.3406, 0.5024, 0.0137], ["N", 0.5105, 0.8421, 0.0141], ["N", 0.5073, 0.3388, 0.0148], ["N", 0.6733, 0.672, 0.014], ["N", 0.8435, 0.0005, 0.0124], ["N", 0.6701, 0.1685, 0.0139], ["N", 0.8431, 0.5032, 0.0117], ["N", 0.0098, 0.836, 0.0138], ["N", 0.9953, 0.3271, 0.0172], ["Ga", 0.1677, 0.6676, 0.0559], ["Ga", 0.333, 0.9977, 0.055], ["Ga", 0.1659, 0.1683, 0.0548], ["Ga", 0.334, 0.4998, 0.0558], ["Ga", 0.5018, 0.8353, 0.0558], ["Ga", 0.5012, 0.3346, 0.0562], ["Ga", 0.6676, 0.6678, 0.0557], ["Ga", 0.8352, 0.9998, 0.055], ["Ga", 0.6668, 0.1666, 0.0557], ["Ga", 0.8353, 0.5006, 0.055], ["Ga", 0.0021, 0.8341, 0.0553], ["Ga", 0.9993, 0.3325, 0.0573], ["N", 0.0, 0.5, 0.0695], ["N", 0.1667, 0.8333, 0.0695], ["N", 0.0, 0.0, 0.0695], ["N", 0.1667, 0.3333, 0.0695], ["N", 0.3333, 0.6667, 0.0695], ["N", 0.3333, 0.1667, 0.0695], ["N", 0.5, 0.5, 0.0695], ["N", 0.6667, 0.8333, 0.0695], ["N", 0.5, 0.0, 0.0695], ["N", 0.6667, 0.3333, 0.0695], ["N", 0.8333, 0.6667, 0.0695], ["N", 0.8333, 0.1667, 0.0695], ["Ga", 0.0, 0.5, 0.1116], ["Ga", 0.1667, 0.8333, 0.1116], ["Ga", 0.0, 0.0, 0.1116], ["Ga", 0.1667, 0.3333, 0.1116], ["Ga", 0.3333, 0.6667, 0.1116], ["Ga", 0.3333, 0.1667, 0.1116], ["Ga", 0.5, 0.5, 0.1116], ["Ga", 0.6667, 0.8333, 0.1116], ["Ga", 0.5, 0.0, 0.1116], ["Ga", 0.6667, 0.3333, 0.1116], ["Ga", 0.8333, 0.6667, 0.1116], ["Ga", 0.8333, 0.1667, 0.1116], ["N", 0.1667, 0.6667, 0.1253], ["N", 0.3333, 1.0, 0.1253], ["N", 0.1667, 0.1667, 0.1253], ["N", 0.3333, 0.5, 0.1253], ["N", 0.5, 0.8333, 0.1253], ["N", 0.5, 0.3333, 0.1253], ["N", 0.6667, 0.6667, 0.1253], ["N", 0.8333, 1.0, 0.1253], ["N", 0.6667, 0.1667, 0.1253], ["N", 0.8333, 0.5, 0.1253], ["N", 0.0, 0.8333, 0.1253], ["N", 1.0, 0.3333, 0.1253], ["Ga", 0.1667, 0.6667, 0.1674], ["Ga", 0.3333, 1.0, 0.1674], ["Ga", 0.1667, 0.1667, 0.1674], ["Ga", 0.3333, 0.5, 0.1674], ["Ga", 0.5, 0.8333, 0.1674], ["Ga", 0.5, 0.3333, 0.1674], ["Ga", 0.6667, 0.6667, 0.1674], ["Ga", 0.8333, 1.0, 0.1674], ["Ga", 0.6667, 0.1667, 0.1674], ["Ga", 0.8333, 0.5, 0.1674], ["Ga", 0.0, 0.8333, 0.1674], ["Ga", 1.0, 0.3333, 0.1674], ["N", 0.0, 0.5, 0.1811], ["N", 0.1667, 0.8333, 0.1811], ["N", 0.0, 0.0, 0.1811], ["N", 0.1667, 0.3333, 0.1811], ["N", 0.3333, 0.6667, 0.1811], ["N", 0.3333, 0.1667, 0.1811], ["N", 0.5, 0.5, 0.1811], ["N", 0.6667, 0.8333, 0.1811], ["N", 0.5, 0.0, 0.1811], ["N", 0.6667, 0.3333, 0.1811], ["N", 0.8333, 0.6667, 0.1811], ["N", 0.8333, 0.1667, 0.1811], ["Ga", 0.0, 0.5, 0.2232], ["Ga", 0.1667, 0.8333, 0.2232], ["Ga", 0.0, 0.0, 0.2232], ["Ga", 0.1667, 0.3333, 0.2232], ["Ga", 0.3333, 0.6667, 0.2232], ["Ga", 0.3333, 0.1667, 0.2232], ["Ga", 0.5, 0.5, 0.2232], ["Ga", 0.6667, 0.8333, 0.2232], ["Ga", 0.5, 0.0, 0.2232], ["Ga", 0.6667, 0.3333, 0.2232], ["Ga", 0.8333, 0.6667, 0.2232], ["Ga", 0.8333, 0.1667, 0.2232], ["N", 0.1667, 0.6667, 0.2369], ["N", 0.3333, 1.0, 0.2369], ["N", 0.1667, 0.1667, 0.2369], ["N", 0.3333, 0.5, 0.2369], ["N", 0.5, 0.8333, 0.2369], ["N", 0.5, 0.3333, 0.2369], ["N", 0.6667, 0.6667, 0.2369], ["N", 0.8333, 1.0, 0.2369], ["N", 0.6667, 0.1667, 0.2369], ["N", 0.8333, 0.5, 0.2369], ["N", 0.0, 0.8333, 0.2369], ["N", 1.0, 0.3333, 0.2369], ["H", 0.3333, 1.0, 0.2588], ["H", 0.1667, 0.1667, 0.2588], ["H", 0.3333, 0.5, 0.2588], ["H", 0.5, 0.8333, 0.2588], ["H", 0.6667, 0.6667, 0.2588], ["H", 0.6667, 0.1667, 0.2588], ["H", 0.8333, 0.5, 0.2588], ["H", 0.0, 0.8333, 0.2588], ["H", 1.0, 0.3333, 0.2588], ["O", 0.6154, 0.8488, 0.9036], ["Zr", 0.4951, 0.1675, 0.6683], ["Zr", 0.5828, 0.9914, 0.8031], ["Zr", 0.6496, 0.8378, 0.8577], ["Zr", 0.6053, 0.1631, 0.7441], ["O", 0.1415, 0.8271, 0.6417], ["O", 0.8287, 0.5708, 0.8615], ["O", 0.6479, 0.3335, 0.9607], ["O", 0.8495, 0.9194, 0.8621], ["O", 0.0145, 0.4904, 0.7978], ["O", 0.3348, 0.681, 0.6433], ["Zr", 0.1182, 0.5397, 0.7614], ["O", 0.8448, 0.1696, 0.9611], ["O", 0.8822, 0.1308, 0.9076], ["Zr", 0.6086, 0.1751, 0.8656], ["Al", 0.3014, 0.1605, 0.8772], ["Zr", 0.3377, 0.4972, 0.8751], ["O", 0.3184, 0.0119, 0.6894], ["O", 0.6258, 0.1307, 0.6965], ["Zr", 0.2562, 0.1016, 0.723], ["O", 0.5328, 0.9456, 0.7562], ["O", 0.6688, 0.8557, 0.9591], ["O", 0.5097, 0.5196, 0.6422], ["N", 0.1408, 0.7645, 0.9575], ["N", 0.3651, 0.5633, 0.7044], ["Al", 0.995, 0.5208, 0.6779], ["O", 0.8965, 0.1245, 0.6856], ["O", 0.3807, 0.6867, 0.9624], ["O", 0.5967, 0.0973, 0.907], ["O", 0.1915, 0.1933, 0.6904], ["O", 0.283, 0.2931, 0.741], ["Zr", 0.3024, 0.9036, 0.7678], ["O", 0.1313, 0.9185, 0.7421], ["Zr", 0.4747, 0.6122, 0.8108], ["N", 0.5529, 0.6147, 0.853], ["N", 0.6581, 0.1937, 0.7873], ["O", 0.0255, 0.9923, 0.64], ["O", 0.6288, 0.5949, 0.9084], ["O", 0.2503, 0.4661, 0.7889], ["O", 0.799, 0.1567, 0.6408], ["Zr", 0.534, 0.6814, 0.9345], ["O", 0.5421, 0.5338, 0.961], ["Zr", 0.7018, 0.0083, 0.6775], ["Al", 0.0048, 0.9016, 0.8722], ["Al", 0.7923, 0.7813, 0.7087], ["N", 0.4043, 0.1054, 0.7489], ["O", 0.3835, 0.928, 0.8056], ["O", 0.0586, 0.9789, 0.959], ["O", 0.0644, 0.5646, 0.85], ["Zr", 0.62, 0.4825, 0.869], ["O", 0.9994, 0.8339, 0.9059], ["O", 0.6356, 0.3264, 0.6401], ["Zr", 0.7102, 0.5139, 0.9369], ["Zr", 0.9777, 0.1491, 0.8649], ["O", 0.4766, 0.4195, 0.7932], ["O", 0.3931, 0.3498, 0.8751], ["O", 0.98, 0.5854, 0.7412], ["Zr", 0.6397, 0.374, 0.7953], ["O", 0.6102, 0.3427, 0.9037], ["O", 0.6158, 0.3396, 0.839], ["O", 0.0327, 0.8249, 0.8421], ["O", 0.3131, 0.578, 0.8381], ["Zr", 0.0176, 0.2932, 0.9352], ["Zr", 0.297, 0.826, 0.6698], ["Al", 0.9592, 0.2688, 0.6595], ["Zr", 0.1077, 0.422, 0.8254], ["O", 0.7996, 0.5609, 0.7996], ["O", 0.5274, 0.3345, 0.69], ["O", 0.9681, 0.4484, 0.6425], ["O", 0.112, 0.2756, 0.6412], ["O", 0.8433, 0.6946, 0.9607], ["O", 0.3544, 0.1706, 0.964], ["O", 0.8884, 0.5472, 0.9221], ["Zr", 0.5016, 0.1728, 0.9343], ["O", 0.8318, 0.5021, 0.6914], ["O", 0.948, 0.85, 0.6903], ["O", 0.0945, 0.7617, 0.7843], ["O", 0.6544, 0.6418, 0.6892], ["O", 0.8283, 0.694, 0.7378], ["O", 0.1357, 0.3593, 0.8682], ["Zr", 0.1963, 0.6247, 0.9416], ["O", 0.8426, 0.6708, 0.6413], ["O", 0.3235, 0.1742, 0.6412], ["N", 0.1184, 0.0932, 0.8706], ["N", 0.6025, 0.8159, 0.8125], ["Al", 0.3618, 0.4237, 0.7668], ["O", 0.1326, 0.6816, 0.6878], ["Zr", 0.4831, 0.7529, 0.733], ["O", 0.0731, 0.4705, 0.9121], ["Al", 0.9989, 0.7506, 0.7526], ["O", 0.6803, 0.3797, 0.747], ["O", 0.8268, 0.2978, 0.8712], ["O", 0.3539, 0.6072, 0.9106], ["Al", 0.0083, 0.8044, 0.9418], ["O", 0.6497, 0.8443, 0.6463], ["Al", 0.1628, 0.153, 0.6542], ["Zr", 0.6669, 0.4955, 0.6661], ["O", 0.2908, 0.7268, 0.7496], ["O", 0.1696, 0.2568, 0.9393], ["O", 0.5367, 0.0333, 0.9589], ["Al", 0.808, 0.5224, 0.7287], ["O", 0.0412, 0.3949, 0.6875], ["O", 0.4773, 0.6114, 0.7608], ["O", 0.4725, 0.9975, 0.6428], ["O", 0.9826, 0.2188, 0.8249], ["Al", 0.206, 0.1216, 0.9419], ["Zr", 0.6972, 0.0203, 0.931], ["Zr", 0.4813, 0.6575, 0.6685], ["O", 0.6309, 0.0188, 0.8476], ["Al", 0.9873, 0.8277, 0.656], ["O", 0.4696, 0.8318, 0.6905], ["Zr", 0.9318, 0.4882, 0.8839], ["Zr", 0.9781, 0.653, 0.8232], ["N", 0.1044, 0.4511, 0.9688], ["Zr", 0.194, 0.3705, 0.7083], ["O", 0.0871, 0.3765, 0.7417], ["O", 0.41, 0.1041, 0.8629], ["O", 0.6936, 0.8668, 0.7146], ["O", 0.3106, 0.1161, 0.9138]]}, "definitions": "The barrier for holes is the channel's valence edge less the insulator's, and that for electrons is the insulator's conduction edge less the channel's. By our own rule, the glass's valence edge passes over one filled level for every 20 anions, which in oxides usually puts it 0.2 to 0.7 eV under the highest, and with nitrogen can put it further. Its conduction edge passes over up to as many empty levels that are spread over fewer than ten atoms.", "run_times": ["r²SCAN and HSE06 on the channel's crystal (4 atoms): 11 s on 16 vCPUs (Intel Xeon).", "melt, quench and vibrations of the glass with PET-MAD, 6 runs (110 atoms): 2,106 to 2,464 s each on 4 vCPUs (AMD EPYC).", "r²SCAN relaxation of the glass in the DFT code, 6 runs (110 atoms): 130 to 495 s each on 16 vCPUs (AMD EPYC, Intel Xeon).", "levels of the glass in the DFT code, once with HSE06 and twice with dielectric-dependent PBE0, 6 runs (110 atoms): 239 to 663 s each on 16 vCPUs (AMD EPYC, Intel Xeon).", "melt and quench of the insulator on the channel with PET-MAD, 10 runs (287 atoms): 683 to 1,564 s each on 16 vCPUs (AMD EPYC, Intel Xeon).", "r²SCAN relaxation of the stack in the DFT code, 10 runs (377 atoms): 298 to 596 s each on 16 vCPUs (AMD EPYC, Intel Xeon)."]}